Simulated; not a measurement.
{"formula": "Rb3AuO", "space_group": "Pm-3m", "property": "Bader charges", "method": {"name": "r²SCAN+rVV10, with Bader's analysis of the density", "program": "our DFT code", "known_error": "In our tests on over 100 crystals, our DFT code's and VASP's mean charges of an element differed by 0.01 e in the median, and by about 0.3 e at most, in perchlorates, where our DFT code's match a calculation with all the electrons."}, "notes": ["A Bader charge is not an oxidation state: in a salt it's usually smaller, and in an alloy it also counts how the atoms share the space.", "Our own script averages the atoms' charges, and gives any maximum of the density on a bond between two like atoms of a non-metal or metalloid to those atoms.", "The values leave out spin–orbit coupling.", "The remaining notes are on the crystal's structure and ground state.", "A real form can lie above another if it is made at high pressure or temperature. DFT can also misrank two forms, as r²SCAN puts rutile above anatase, and hcp Co above bcc.", "The ground state's two gaps alone don't show whether spin–orbit coupling has inverted the bands."], "caution": "The crystal's structure or ground state is in some doubt; see the notes after the results.", "values": {"mean_charges_e": {"Rb": 0.77, "Au": -0.82, "O": -1.49}, "mean_basin_volumes_Å3": {"Rb": 29.3, "Au": 53.7, "O": 20.4}}, "structure": {"cell": {"a": 5.45}, "sites": [["Rb", "3c", 0, 0.5, 0.5], ["Au", "1a", 0, 0, 0], ["O", "1b", 0.5, 0.5, 0.5]], "relaxed_in": "r²SCAN+rVV10", "starting_structure": "a measured one from the Crystallography Open Database"}, "ground_state": {"method": "r²SCAN+rVV10", "program": "our DFT code", "energy_above_hull_meV_per_atom": 35, "magnetic_order": "none"}, "notes_on_the_results": {"notes": ["The remaining notes are on the crystal's structure and ground state.", "Another structure of this formula, one built by analogy with a form of Rb₃OCl, in space group Pnma, lies 27 meV per atom below the crystal.", "In r²SCAN+rVV10, a gap as narrow as this crystal's is often half the real one, or less."]}, "run_times": {"this_property": ["Our DFT code, r²SCAN+rVV10 single point with Bader charges (5 atoms, 256 k-points): 7 s on 4 vCPUs (AMD EPYC)."]}}